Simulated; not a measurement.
{"formula": "NiIn2GeO6", "space_group": "R3", "property": "refractive index and optical absorption", "method": {"name": "r²SCAN+U by independent particles, moved to HSE06's gap, without excitons, local fields, phonons or spin–orbit coupling", "program": "dft", "known_error": "We have no test on magnets, and in our tests on 54 other crystals with direct gaps over 1.2 eV, it missed the refractive index measured below the gap by 3% on average."}, "notes": ["In a magnet one shift for all transitions is crude, and those within an ion's own shell, which colour many such crystals, are missing.", "Spin–orbit coupling, which is left out, may change the gap and this spectrum.", "The onsets share the error of HSE06's gap. In our tests on 44 magnetic insulators of 3d metals, HSE06 missed the measured gap, mostly an edge of absorption, by 0.7 eV on average, and was usually too wide.", "The remaining notes are on the crystal's structure and ground state.", "In our tests on oxides of divalent Mn or Ni, the gap in r²SCAN with a U was mostly too narrow, by up to 1.8 eV.", "r²SCAN+U can choose the wrong magnetic order, or give one to a crystal that really has none."], "structure": {"cell": {"a": 5.249, "c": 13.786}, "sites": [["Ni", "3a", 0, 0, 0], ["In", "3a", 0, 0, 0.2161], ["In", "3a", 0, 0, 0.7192], ["Ge", "3a", 0, 0, 0.506], ["O", "9b", 0.0277, 0.7292, 0.5972], ["O", "9b", 0.0493, 0.3364, 0.1039]], "relaxed_in": "r²SCAN+U (U = 2.4 eV on Ni)", "starting_structure": "a calculated one from the Alexandria database"}, "values": {"refractive_index_at_long_wavelengths": 2.01, "electronic_permittivity": 4.03, "refractive_index_at_589_nm": 2.05, "refractive_index_at_589_nm_by_polarisation": {"across c": 2.07, "along c": 2.02}, "birefringence_at_long_wavelengths": 0.044, "birefringence_at_589_nm": 0.045, "abbe_number": 30, "onset_of_direct_absorption_at_1_per_μm_eV": 3.88, "onset_above_band_gap_eV": 0.65, "onset_of_direct_absorption_at_10_per_μm_eV": 4.73, "direct_absorption_at_589_nm_per_μm": 0, "efficiency_of_an_ideal_solar_cell_0.5_μm_thick_by_direct_absorption_percent": 0.5}, "ground_state": {"method": "r²SCAN+U", "program": "dft", "energy_above_hull_meV_per_atom": 51, "magnetic_order": "antiferromagnetic"}, "notes_on_the_results": {"notes": ["Every transition is moved up by 0.97 eV, which makes the least direct gap 3.27 eV, as in HSE06. The band gap in HSE06 is 3.24 eV, and without phonons nothing is absorbed between the two.", "The transition across r²SCAN+U's least direct gap is weak: its Kane energy 2|p|²/m is 0.07 eV, as a mean over polarisations (0.11 across c and 0.00 along c). That is summed over the 2 transitions within about 0.03 eV of the lowest. The first transition at that point whose mean Kane energy is 1 eV or more lies 0.70 eV higher.", "Direct absorption that is under 1 per μm, but can still matter in a thick piece, begins at the least direct gap of 3.27 eV.", "Some polarisation reaches 1 per μm at 3.83 eV, and at 3.95 eV all of them do, a spread of 0.12 eV. By axis, it is first reached at 3.83 eV across c and 3.95 eV along c.", "Up to 10 eV, the mean ε₂, smoothed by 0.1 eV, has a peak of 3.2 at 7.5 eV."]}, "run_times": {"this_property": ["HSE06 single point with band energies (20 atoms, 32 k-points, bands at 1 k-point, spin-polarised): 34 s on 16 vCPUs (AMD EPYC).", "r²SCAN+U single point with independent-particle optics (20 atoms, 196 k-points, 156 bands, k·p interpolation between the k-points, spin-polarised): 86 s on 16 vCPUs (AMD EPYC).", "r²SCAN+U single point with independent-particle optics (20 atoms, 196 k-points, 1 k-point for the optics, 38 empty bands, spin-polarised): 37 s on 16 vCPUs (AMD EPYC).", "Together these used 42 vCPU-minutes."]}}